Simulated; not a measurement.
{"formula": "PrP3O9", "space_group": "C222_1", "property": "elastic stiffness", "method": {"name": "r²SCAN, from the stresses under strains of about 1% with the atoms relaxed, at 0 K", "program": "our DFT code", "known_error": "In our tests of r²SCAN on semiconductors and insulators without moments, the bulk modulus was typically 6% from the measured one (167 crystals), and the shear modulus 4%, mostly too high (57)."}, "notes": ["The constants are the independent ones, in Voigt's notation, with x along a and y in the plane of a and b.", "The first three moduli are a polycrystal's, as Hill's means of Reuss's and Voigt's bounds, and they give the sound speeds and the Debye temperature. The hydrostatic bulk modulus is a single crystal's, in the limit of zero pressure. The minimum conductivity is Cahill's estimate of what vibrations alone would carry in the same solid fully disordered, at high temperature, and isn't the crystal's.", "An elastically stable crystal can still have unstable vibrations.", "With 4f held in the core, any softening from those electrons' order or their response to a strain is left out. In our tests on 19 such crystals of trivalent lanthanides, eight of them elements, the bulk modulus was typically 4% from the measured one.", "The remaining notes are on the crystal's structure and ground state.", "Pr is calculated as trivalent, with its 4f electrons held in the core, so their moment and levels are left out. Its PAW file is pslibrary's, regenerated with an added f projector that was set by agreement with VASP.", "Pr's filled 4f level can really lie above the anions' bands, and narrow the gap greatly.", "The gap in r²SCAN is usually too narrow, unless a real 4f level lies inside it."], "caution": "Some of these results are doubtful; see the notes after them.", "values": {"bulk_modulus_GPa": 73.4, "shear_modulus_GPa": 30.7, "young_modulus_GPa": 80.9, "poisson_ratio": 0.32, "elastically_stable": true, "elastic_constants_GPa": {"C11": 174, "C12": 67.6, "C13": 29.5, "C22": 156, "C23": 12.5, "C33": 131, "C44": 13.2, "C55": 19.9, "C66": 29.6}, "density_g_per_cm3": 3.52, "hydrostatic_bulk_modulus_GPa": 71.2, "bulk_modulus_bounds_GPa": [71.2, 75.6], "shear_modulus_bounds_GPa": [25.5, 36.0], "universal_anisotropy_index": 2.1, "bulk_over_shear_modulus": 2.39, "young_moduli_along_x_y_z_GPa": [140, 130, 126], "linear_compressibilities_along_x_y_z_per_TPa": [2.83, 4.65, 6.57], "longitudinal_sound_speed_km_per_s": 5.7, "transverse_sound_speed_km_per_s": 2.96, "mean_sound_speed_km_per_s": 3.31, "debye_temperature_K": 412, "minimum_lattice_thermal_conductivity_W_per_m_K": 1.1}, "structure": {"cell": {"a": 8.601, "b": 11.269, "c": 7.361}, "sites": [["Pr", "4a", 0.1241, 0, 0], ["P", "4a", 0.7482, 0, 0], ["P", "8c", 0.009, 0.3259, 0.5475], ["O", "4b", 0, 0.6233, 0.25], ["O", "8c", 0.0213, 0.1968, 0.9583], ["O", "8c", 0.1387, 0.3914, 0.0421], ["O", "8c", 0.1527, 0.3731, 0.4631], ["O", "8c", 0.1539, 0.0196, 0.3333]], "relaxed_in": "r²SCAN", "starting_structure": "a measured one from the Crystallography Open Database"}, "ground_state": {"method": "r²SCAN", "program": "our DFT code", "energy_above_hull_meV_per_atom": 0, "magnetic_order_without_4f_moments": "none"}, "notes_on_the_results": {"notes": ["The crystal is so anisotropic that its polycrystal's shear modulus, and what follows from that, is only a rough guide.", "The remaining notes are on the crystal's structure and ground state.", "Learned potentials relaxed some other structures of this formula and put them higher, and DFT didn't calculate them, so one may still be lower."]}, "run_times": {"this_property": ["Our DFT code, r²SCAN relaxation in a fixed cell for the elastic constants, 7 runs (26 atoms, 60 k-points): from 17 s (2 steps) to 59 s (8 steps) on 16 vCPUs (AMD EPYC), summing to 5.1 min."]}}